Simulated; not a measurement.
{"formula": "SrPd2Cu3", "space_group": "P6/mmm", "property": "surface energy and work function", "of": {"face": "(1 0 -1 1)", "termination": "half a plane of Cu, with Pd at 0.52 Å beneath it as cut"}, "method": {"name": "r²SCAN on a slab", "program": "dft", "known_error": "In our r²SCAN tests, work functions were 0.2 eV too low on average and up to 0.7 (37 faces of 16 crystals), and five elements' mean surface energies within 21% of measurement; compounds' are untested."}, "notes": ["The surface stress is rough: in our test on one face of a metal, it went from 0.8 to 1.9 N/m with the mesh and the thickness.", "The cut leaves half of one plane on each side, and a face that ends in a whole plane can have very different values.", "The slab is bare and stoichiometric. A learned potential (PET-OMat) chose its cut and starting positions, from which r²SCAN relaxed it. A reconstruction may have been missed, and no other thickness was tried."], "values": {"surface_energy_J_per_m2": 1.34, "work_function_eV": 3.84, "tensile_surface_stress_averaged_over_directions_N_per_m": 0.9, "outer_atoms_move_out_from_slab_middle_A": {"Cu": -0.2}}, "structure": {"cell": {"a": 5.256, "c": 4.203}, "sites": [["Sr", "1a", 0, 0, 0], ["Pd", "2c", "1/3", "2/3", 0], ["Cu", "3g", 0.5, 0, 0.5]], "relaxed_in": "r²SCAN", "starting_structure": "a calculated one from the Open Quantum Materials Database", "slab": {"atoms": 60, "thickness_A": 15.4, "surface_cell": {"a": 6.73, "b": 10.03, "gamma": 74.8}}}, "ground_state": {"method": "r²SCAN", "program": "dft", "energy_above_hull_meV_per_atom": 28, "magnetic_order": "none"}, "notes_on_the_results": {"notes": ["The cut breaks 18.4 Pd–Cu (2.59 Å), 18.4 Sr–Cu (3.36 Å), 6.1 Cu–Cu (2.63 Å), 6.1 Pd–Pd (3.03 Å) and 6.1 Sr–Pd (3.03 Å) bonds per nm², for the two new faces together.", "Another cut of this face gives 1.34 J/m², as the mean of its two sides."]}, "run_times": {"this_property": ["The learned potential PET-OMat, first guess at the structure, which DFT may not use (6 atoms): 9 s on 4 vCPUs (AMD EPYC).", "The learned potential PET-OMat, screening and relaxations of candidate slabs, 4 runs (at most 112 atoms): from 45 s (1 face) to 2.4 min (12 faces) on 16 vCPUs, summing to 4.8 min.", "r²SCAN relaxation in a fixed cell, 6 runs (cell with vacuum): from 13 s (24 atoms, 49 k-points, 4 steps) to 2.6 min (60 atoms, 24 k-points, 4 steps) on 16 vCPUs, summing to 7.3 min.", "r²SCAN single point, 8 runs: from 20 s (18 atoms, 143 k-points, cell with vacuum) to 3.0 min (60 atoms, 54 k-points, cell with vacuum) on 16 vCPUs (AMD EPYC), summing to 9.4 min.", "r²SCAN single point, 3 runs (6 atoms): from 16 s (1,936 k-points) to 57 s (2,541 k-points) on 4 vCPUs (AMD EPYC), summing to 2.0 min.", "Together these used 5.9 vCPU-hours.", "These runs were for 6 cuts of its faces together."]}}